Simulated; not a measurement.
{"series": "interstitial C in a stack of amorphous Al₂O₃ on amorphous InGaZnO₄, by its depth at interface 2, amorphous InGaZnO₄ over amorphous Al₂O₃", "what_changes": "its depth, and with it the local bonds and strain, and the potential of any built-in field, which in a glass is an accident of this small cell", "about": "These values are gathered from the members' own records, and the series may have further members that aren't given here. A pair of members is compared in the methods that have both. The methods disagree on it if two put it in opposite orders, each by more than any stated margin, and it's otherwise too close to tell if one is within that margin. Signs are counted likewise. A percentage is null where the mean size is within the margin. Agreement between methods doesn't show that they're right.", "quantities": [{"quantity": "the formation energy of charge +1, in eV, with atoms exchanged with their elements and the Fermi level at the valence edge of amorphous InGaZnO₄", "methods_and_checks": ["Plane-wave PAW DFT, with waves that fade out about a cutoff of 510 eV and end at 561, the one k-point (¼, ¼, ¼) and 0.01 eV of Gaussian smearing. The meta-GGA r²SCAN and the screened hybrid HSE06 each relaxed all the atoms, at a fixed lattice. Each cell is a periodic stack of 200 to 350 atoms or so, and a charge's images are corrected for in a model of layered dielectrics. Each charge has the lowest form that a search found near that site with the charge kept at the defect. Where a level lies outside the stack's gap, one of its charges is only metastable, and may lie several eV over a form that gives its carrier to the bands. A layer's band edges are calculated apart, in the same functional on a k-mesh, and lined up by the potential at its inner atoms. They are the bulk material's, and lack a thin layer's confinement, though a monolayer's are those of the lone sheet. A crystal's have r²SCAN's shift from spin–orbit coupling, which nothing else has, and a glass's lie in the tails of its bands. Against 10 measured levels of dangling bonds at Si and SiC under SiO₂, HSE06 was 0.58 eV off on average (28% of the gap). That failed our check, as it did no better between like cases than predicting no change. On Si its +1/0 levels were on average 0.31 eV too low (28%), and its 0/−1 levels 0.13 eV too high (12%). On SiC those of a C adatom over a second-layer C, which may not be the measured centre, were 2.01 eV too high (62%). Against 46 measured levels of main-group defects in bulk crystals, placed in the middle of such stacks' channels, HSE06 gave a value for 43, and was 0.13 eV off on average (7% of the gap). That missed our marks, but beat predicting no change between like cases. Against 24 measured levels of transition metals placed likewise, HSE06 was 0.18 eV off on average (13% of the gap). That passed our check. Against 9 measured levels in insulators, which are less surely assigned, HSE06 gave a value for 7, and was 0.54 eV off on average (8% of the insulator's calculated gap), mostly too low. That missed our marks, but beat predicting no change between like cases. Against 36 measured valence offsets at insulators, HSE06 was 0.73 eV off on average (36% of their size), mostly too low. That missed our marks, but beat predicting no change between like cases. HSE06's isotropic hyperfine couplings were a median of 22% from 9 measured ones. That missed our marks, but beat predicting no change between like cases."], "members": [{"member": "5.1 Å into the amorphous Al₂O₃ from interface 1, amorphous InGaZnO₄ under amorphous Al₂O₃ (started beside O234)", "note": "Its own record counts from the other face of amorphous InGaZnO₄, whose edge differs by +0.14 eV in HSE06. In HSE06 these atoms have left their sites in the clean stack, by up to 1.8 Å: in charge +2, Al145 and O219; in charge 0, O219. The energies and levels of such a charge include that rearrangement. A cell of twice the area moves HSE06's energy of charge +1 by +0.20 eV and 0 by +0.24 eV, so the values aren't converged to better than that. In HSE06's charge +2 the atoms that have moved or rebonded reach nearly or right across the cell, so that form may need its own periodic images. ", "HSE06": 1.31, "HISS": 0.68, "r²SCAN": 2.2}, {"member": "1.5 Å into the amorphous InGaZnO₄ from interface 2, amorphous InGaZnO₄ over amorphous Al₂O₃ (started beside O135)", "note": "In HSE06 these atoms have left their sites in the clean stack, by up to 1.9 Å: in charge +2, O93; in charge +1 and 0, O121; in charge −1, O135; in charge −2, In28. The energies and levels of such a charge include that rearrangement. In HSE06's charge −2 the atoms that have moved or rebonded reach nearly or right across the cell, so that form may need its own periodic images. ", "HSE06": 0.3}, {"member": "1.6 Å into the amorphous InGaZnO₄ from interface 2, amorphous InGaZnO₄ over amorphous Al₂O₃ (started beside O214)", "note": "In HSE06 these atoms have left their sites in the clean stack, by up to 3.0 Å: in charge +2, O128. The energies and levels of such a charge include that rearrangement. In HSE06's charge +2 the added atom has pushed one of the stack's own over 2 Å away. The place given is the added atom's, and the trap may lie several Å from it.", "HSE06": -0.07, "HISS": -0.73, "r²SCAN": 0.93}]}, {"quantity": "the level +2/+1, in eV over the valence edge of amorphous InGaZnO₄", "methods_and_checks": ["Plane-wave PAW DFT, with waves that fade out about a cutoff of 510 eV and end at 561, the one k-point (¼, ¼, ¼) and 0.01 eV of Gaussian smearing. The meta-GGA r²SCAN and the screened hybrid HSE06 each relaxed all the atoms, at a fixed lattice. Each cell is a periodic stack of 200 to 350 atoms or so, and a charge's images are corrected for in a model of layered dielectrics. Each charge has the lowest form that a search found near that site with the charge kept at the defect. Where a level lies outside the stack's gap, one of its charges is only metastable, and may lie several eV over a form that gives its carrier to the bands. A layer's band edges are calculated apart, in the same functional on a k-mesh, and lined up by the potential at its inner atoms. They are the bulk material's, and lack a thin layer's confinement, though a monolayer's are those of the lone sheet. A crystal's have r²SCAN's shift from spin–orbit coupling, which nothing else has, and a glass's lie in the tails of its bands. Against 10 measured levels of dangling bonds at Si and SiC under SiO₂, HSE06 was 0.58 eV off on average (28% of the gap). That failed our check, as it did no better between like cases than predicting no change. On Si its +1/0 levels were on average 0.31 eV too low (28%), and its 0/−1 levels 0.13 eV too high (12%). On SiC those of a C adatom over a second-layer C, which may not be the measured centre, were 2.01 eV too high (62%). Against 46 measured levels of main-group defects in bulk crystals, placed in the middle of such stacks' channels, HSE06 gave a value for 43, and was 0.13 eV off on average (7% of the gap). That missed our marks, but beat predicting no change between like cases. Against 24 measured levels of transition metals placed likewise, HSE06 was 0.18 eV off on average (13% of the gap). That passed our check. Against 9 measured levels in insulators, which are less surely assigned, HSE06 gave a value for 7, and was 0.54 eV off on average (8% of the insulator's calculated gap), mostly too low. That missed our marks, but beat predicting no change between like cases. Against 36 measured valence offsets at insulators, HSE06 was 0.73 eV off on average (36% of their size), mostly too low. That missed our marks, but beat predicting no change between like cases. HSE06's isotropic hyperfine couplings were a median of 22% from 9 measured ones. That missed our marks, but beat predicting no change between like cases."], "members": [{"member": "in charge +2, 5.3 Å into the amorphous Al₂O₃ from interface 1, amorphous InGaZnO₄ under amorphous Al₂O₃; in charge +1, 5.1 Å into the amorphous Al₂O₃ from interface 1, amorphous InGaZnO₄ under amorphous Al₂O₃ (started beside O234)", "note": "In HSE06 these two charges are never the lowest together. Its own record counts from the other face of amorphous InGaZnO₄, whose edge differs by +0.14 eV in HSE06. In HSE06 these atoms have left their sites in the clean stack, by up to 1.8 Å: in charge +2, Al145 and O219; in charge 0, O219. The energies and levels of such a charge include that rearrangement. A cell of twice the area moves HSE06's energy of charge +1 by +0.20 eV and 0 by +0.24 eV, so the values aren't converged to better than that. In HSE06's charge +2 the atoms that have moved or rebonded reach nearly or right across the cell, so that form may need its own periodic images. ", "HSE06": 3.89, "HISS": 4.44, "TASK": 3.23, "r²SCAN": 2.89}, {"member": "in charge +2, 1.1 Å into the amorphous InGaZnO₄ from interface 2, amorphous InGaZnO₄ over amorphous Al₂O₃; in charge +1, 1.6 Å into the amorphous InGaZnO₄ from interface 2, amorphous InGaZnO₄ over amorphous Al₂O₃ (started beside O214)", "note": "In HSE06 these two charges are never the lowest together. In HSE06 these atoms have left their sites in the clean stack, by up to 3.0 Å: in charge +2, O128. The energies and levels of such a charge include that rearrangement. In HSE06's charge +2 the added atom has pushed one of the stack's own over 2 Å away. The place given is the added atom's, and the trap may lie several Å from it.", "HSE06": 3.36, "HISS": 4.1, "TASK": 2.18, "r²SCAN": 2.36}, {"member": "in charge +2, 2.1 Å into the amorphous InGaZnO₄ from interface 2, amorphous InGaZnO₄ over amorphous Al₂O₃; in charge +1, 1.5 Å into the amorphous InGaZnO₄ from interface 2, amorphous InGaZnO₄ over amorphous Al₂O₃ (started beside O135)", "note": "In HSE06 these two charges are never the lowest together. In HSE06 these atoms have left their sites in the clean stack, by up to 1.9 Å: in charge +2, O93; in charge +1 and 0, O121; in charge −1, O135; in charge −2, In28. The energies and levels of such a charge include that rearrangement. In HSE06's charge −2 the atoms that have moved or rebonded reach nearly or right across the cell, so that form may need its own periodic images. "}]}, {"quantity": "the level +1/0, in eV over the valence edge of amorphous InGaZnO₄", "methods_and_checks": ["Plane-wave PAW DFT, with waves that fade out about a cutoff of 510 eV and end at 561, the one k-point (¼, ¼, ¼) and 0.01 eV of Gaussian smearing. The meta-GGA r²SCAN and the screened hybrid HSE06 each relaxed all the atoms, at a fixed lattice. Each cell is a periodic stack of 200 to 350 atoms or so, and a charge's images are corrected for in a model of layered dielectrics. Each charge has the lowest form that a search found near that site with the charge kept at the defect. Where a level lies outside the stack's gap, one of its charges is only metastable, and may lie several eV over a form that gives its carrier to the bands. A layer's band edges are calculated apart, in the same functional on a k-mesh, and lined up by the potential at its inner atoms. They are the bulk material's, and lack a thin layer's confinement, though a monolayer's are those of the lone sheet. A crystal's have r²SCAN's shift from spin–orbit coupling, which nothing else has, and a glass's lie in the tails of its bands. Against 10 measured levels of dangling bonds at Si and SiC under SiO₂, HSE06 was 0.58 eV off on average (28% of the gap). That failed our check, as it did no better between like cases than predicting no change. On Si its +1/0 levels were on average 0.31 eV too low (28%), and its 0/−1 levels 0.13 eV too high (12%). On SiC those of a C adatom over a second-layer C, which may not be the measured centre, were 2.01 eV too high (62%). Against 46 measured levels of main-group defects in bulk crystals, placed in the middle of such stacks' channels, HSE06 gave a value for 43, and was 0.13 eV off on average (7% of the gap). That missed our marks, but beat predicting no change between like cases. Against 24 measured levels of transition metals placed likewise, HSE06 was 0.18 eV off on average (13% of the gap). That passed our check. Against 9 measured levels in insulators, which are less surely assigned, HSE06 gave a value for 7, and was 0.54 eV off on average (8% of the insulator's calculated gap), mostly too low. That missed our marks, but beat predicting no change between like cases. Against 36 measured valence offsets at insulators, HSE06 was 0.73 eV off on average (36% of their size), mostly too low. That missed our marks, but beat predicting no change between like cases. HSE06's isotropic hyperfine couplings were a median of 22% from 9 measured ones. That missed our marks, but beat predicting no change between like cases."], "members": [{"member": "in charge +1, 5.1 Å into the amorphous Al₂O₃ from interface 1, amorphous InGaZnO₄ under amorphous Al₂O₃; in charge 0, 5.4 Å into the amorphous Al₂O₃ from interface 1, amorphous InGaZnO₄ under amorphous Al₂O₃ (started beside O234)", "note": "In HSE06 these two charges are never the lowest together. Its own record counts from the other face of amorphous InGaZnO₄, whose edge differs by +0.14 eV in HSE06. In HSE06 these atoms have left their sites in the clean stack, by up to 1.8 Å: in charge +2, Al145 and O219; in charge 0, O219. The energies and levels of such a charge include that rearrangement. A cell of twice the area moves HSE06's energy of charge +1 by +0.20 eV and 0 by +0.24 eV, so the values aren't converged to better than that. In HSE06's charge +2 the atoms that have moved or rebonded reach nearly or right across the cell, so that form may need its own periodic images. ", "HSE06": 3.51, "HISS": 4.17, "TASK": 2.91, "r²SCAN": 2.7}, {"member": "in charge +1, 1.5 Å into the amorphous InGaZnO₄ from interface 2, amorphous InGaZnO₄ over amorphous Al₂O₃; in charge 0, 1.4 Å into the amorphous InGaZnO₄ from interface 2, amorphous InGaZnO₄ over amorphous Al₂O₃ (started beside O135)", "note": "In HSE06 these two charges are never the lowest together. In HSE06 these atoms have left their sites in the clean stack, by up to 1.9 Å: in charge +2, O93; in charge +1 and 0, O121; in charge −1, O135; in charge −2, In28. The energies and levels of such a charge include that rearrangement. In HSE06's charge −2 the atoms that have moved or rebonded reach nearly or right across the cell, so that form may need its own periodic images. "}, {"member": "in charge +1, 1.6 Å into the amorphous InGaZnO₄ from interface 2, amorphous InGaZnO₄ over amorphous Al₂O₃; in charge 0, 1.7 Å into the amorphous InGaZnO₄ from interface 2, amorphous InGaZnO₄ over amorphous Al₂O₃ (started beside O214)", "note": "In HSE06 these two charges are never the lowest together. In HSE06 these atoms have left their sites in the clean stack, by up to 3.0 Å: in charge +2, O128. The energies and levels of such a charge include that rearrangement. In HSE06's charge +2 the added atom has pushed one of the stack's own over 2 Å away. The place given is the added atom's, and the trap may lie several Å from it.", "HSE06": 3.14, "HISS": 3.74, "TASK": 2.48, "r²SCAN": 2.28}]}, {"quantity": "the formation energy of charge +2, in eV, with atoms exchanged with their elements and the Fermi level at the valence edge of amorphous InGaZnO₄", "methods_and_checks": ["Plane-wave PAW DFT, with waves that fade out about a cutoff of 510 eV and end at 561, the one k-point (¼, ¼, ¼) and 0.01 eV of Gaussian smearing. The meta-GGA r²SCAN and the screened hybrid HSE06 each relaxed all the atoms, at a fixed lattice. Each cell is a periodic stack of 200 to 350 atoms or so, and a charge's images are corrected for in a model of layered dielectrics. Each charge has the lowest form that a search found near that site with the charge kept at the defect. Where a level lies outside the stack's gap, one of its charges is only metastable, and may lie several eV over a form that gives its carrier to the bands. A layer's band edges are calculated apart, in the same functional on a k-mesh, and lined up by the potential at its inner atoms. They are the bulk material's, and lack a thin layer's confinement, though a monolayer's are those of the lone sheet. A crystal's have r²SCAN's shift from spin–orbit coupling, which nothing else has, and a glass's lie in the tails of its bands. Against 10 measured levels of dangling bonds at Si and SiC under SiO₂, HSE06 was 0.58 eV off on average (28% of the gap). That failed our check, as it did no better between like cases than predicting no change. On Si its +1/0 levels were on average 0.31 eV too low (28%), and its 0/−1 levels 0.13 eV too high (12%). On SiC those of a C adatom over a second-layer C, which may not be the measured centre, were 2.01 eV too high (62%). Against 46 measured levels of main-group defects in bulk crystals, placed in the middle of such stacks' channels, HSE06 gave a value for 43, and was 0.13 eV off on average (7% of the gap). That missed our marks, but beat predicting no change between like cases. Against 24 measured levels of transition metals placed likewise, HSE06 was 0.18 eV off on average (13% of the gap). That passed our check. Against 9 measured levels in insulators, which are less surely assigned, HSE06 gave a value for 7, and was 0.54 eV off on average (8% of the insulator's calculated gap), mostly too low. That missed our marks, but beat predicting no change between like cases. Against 36 measured valence offsets at insulators, HSE06 was 0.73 eV off on average (36% of their size), mostly too low. That missed our marks, but beat predicting no change between like cases. HSE06's isotropic hyperfine couplings were a median of 22% from 9 measured ones. That missed our marks, but beat predicting no change between like cases."], "members": [{"member": "5.3 Å into the amorphous Al₂O₃ from interface 1, amorphous InGaZnO₄ under amorphous Al₂O₃ (started beside O234)", "note": "Its own record counts from the other face of amorphous InGaZnO₄, whose edge differs by +0.14 eV in HSE06. In HSE06 these atoms have left their sites in the clean stack, by up to 1.8 Å: in charge +2, Al145 and O219; in charge 0, O219. The energies and levels of such a charge include that rearrangement. A cell of twice the area moves HSE06's energy of charge +1 by +0.20 eV and 0 by +0.24 eV, so the values aren't converged to better than that. In HSE06's charge +2 the atoms that have moved or rebonded reach nearly or right across the cell, so that form may need its own periodic images. ", "HSE06": -2.59, "HISS": -3.76, "r²SCAN": -0.7}, {"member": "2.3 Å into the amorphous Al₂O₃ from interface 2, amorphous InGaZnO₄ over amorphous Al₂O₃ (started beside O73)", "note": "In HSE06 these atoms have left their sites in the clean stack, by up to 1.8 Å: in charge +4, Zn46 and O222. The energies and levels of such a charge include that rearrangement. In charge +2 the atoms ended in different forms in HSE06 and r²SCAN, so part of their difference is one of structure. In HSE06's charge +4 the stack has rebonded well beyond the defect, and an atom over 5 Å away has moved by over 1 Å. Its energy and levels include that rearrangement. In HSE06's charge +4 the atoms that have moved or rebonded reach nearly or right across the cell, so that form may need its own periodic images. ", "HSE06": -2.29, "HISS": -3.31, "r²SCAN": -0.49}, {"member": "1.1 Å into the amorphous InGaZnO₄ from interface 2, amorphous InGaZnO₄ over amorphous Al₂O₃ (started beside O214)", "note": "In HSE06 these atoms have left their sites in the clean stack, by up to 3.0 Å: in charge +2, O128. The energies and levels of such a charge include that rearrangement. In HSE06's charge +2 the added atom has pushed one of the stack's own over 2 Å away. The place given is the added atom's, and the trap may lie several Å from it.", "HSE06": -3.44, "HISS": -4.83, "r²SCAN": -1.43}, {"member": "2.1 Å into the amorphous InGaZnO₄ from interface 2, amorphous InGaZnO₄ over amorphous Al₂O₃ (started beside O135)", "note": "In HSE06 these atoms have left their sites in the clean stack, by up to 1.9 Å: in charge +2, O93; in charge +1 and 0, O121; in charge −1, O135; in charge −2, In28. The energies and levels of such a charge include that rearrangement. In HSE06's charge −2 the atoms that have moved or rebonded reach nearly or right across the cell, so that form may need its own periodic images. ", "HSE06": -3.36, "HISS": -4.75}, {"member": "3.8 Å into the amorphous InGaZnO₄ from interface 2, amorphous InGaZnO₄ over amorphous Al₂O₃ (started beside O76)", "note": "In HSE06's charge +4 the stack has rebonded well beyond the defect, and an atom over 5 Å away has moved by over 1 Å. Its energy and levels include that rearrangement. In HSE06's charge +4, +3 and +2 the atoms that have moved or rebonded reach nearly or right across the cell, so that form may need its own periodic images. In HSE06 the far atoms' potential fits the model of charge +4 and +3 poorly, so its correction is less sure.", "HSE06": -2.61, "HISS": -3.62, "r²SCAN": -0.8}]}, {"quantity": "the level +2/0, in eV over the valence edge of amorphous InGaZnO₄", "methods_and_checks": ["Plane-wave PAW DFT, with waves that fade out about a cutoff of 510 eV and end at 561, the one k-point (¼, ¼, ¼) and 0.01 eV of Gaussian smearing. The meta-GGA r²SCAN and the screened hybrid HSE06 each relaxed all the atoms, at a fixed lattice. Each cell is a periodic stack of 200 to 350 atoms or so, and a charge's images are corrected for in a model of layered dielectrics. Each charge has the lowest form that a search found near that site with the charge kept at the defect. Where a level lies outside the stack's gap, one of its charges is only metastable, and may lie several eV over a form that gives its carrier to the bands. A layer's band edges are calculated apart, in the same functional on a k-mesh, and lined up by the potential at its inner atoms. They are the bulk material's, and lack a thin layer's confinement, though a monolayer's are those of the lone sheet. A crystal's have r²SCAN's shift from spin–orbit coupling, which nothing else has, and a glass's lie in the tails of its bands. Against 10 measured levels of dangling bonds at Si and SiC under SiO₂, HSE06 was 0.58 eV off on average (28% of the gap). That failed our check, as it did no better between like cases than predicting no change. On Si its +1/0 levels were on average 0.31 eV too low (28%), and its 0/−1 levels 0.13 eV too high (12%). On SiC those of a C adatom over a second-layer C, which may not be the measured centre, were 2.01 eV too high (62%). Against 46 measured levels of main-group defects in bulk crystals, placed in the middle of such stacks' channels, HSE06 gave a value for 43, and was 0.13 eV off on average (7% of the gap). That missed our marks, but beat predicting no change between like cases. Against 24 measured levels of transition metals placed likewise, HSE06 was 0.18 eV off on average (13% of the gap). That passed our check. Against 9 measured levels in insulators, which are less surely assigned, HSE06 gave a value for 7, and was 0.54 eV off on average (8% of the insulator's calculated gap), mostly too low. That missed our marks, but beat predicting no change between like cases. Against 36 measured valence offsets at insulators, HSE06 was 0.73 eV off on average (36% of their size), mostly too low. That missed our marks, but beat predicting no change between like cases. HSE06's isotropic hyperfine couplings were a median of 22% from 9 measured ones. That missed our marks, but beat predicting no change between like cases."], "members": [{"member": "in charge +2, 5.3 Å into the amorphous Al₂O₃ from interface 1, amorphous InGaZnO₄ under amorphous Al₂O₃; in charge 0, 5.4 Å into the amorphous Al₂O₃ from interface 1, amorphous InGaZnO₄ under amorphous Al₂O₃ (started beside O234)", "note": "Its own record counts from the other face of amorphous InGaZnO₄, whose edge differs by +0.14 eV in HSE06. In HSE06 these atoms have left their sites in the clean stack, by up to 1.8 Å: in charge +2, Al145 and O219; in charge 0, O219. The energies and levels of such a charge include that rearrangement. A cell of twice the area moves HSE06's energy of charge +1 by +0.20 eV and 0 by +0.24 eV, so the values aren't converged to better than that. In HSE06's charge +2 the atoms that have moved or rebonded reach nearly or right across the cell, so that form may need its own periodic images. ", "HSE06": 3.7, "HISS": 4.3, "TASK": 3.07, "r²SCAN": 2.8}, {"member": "in charge +2, 1.1 Å into the amorphous InGaZnO₄ from interface 2, amorphous InGaZnO₄ over amorphous Al₂O₃; in charge 0, 1.7 Å into the amorphous InGaZnO₄ from interface 2, amorphous InGaZnO₄ over amorphous Al₂O₃ (started beside O214)", "note": "In HSE06 these atoms have left their sites in the clean stack, by up to 3.0 Å: in charge +2, O128. The energies and levels of such a charge include that rearrangement. In HSE06's charge +2 the added atom has pushed one of the stack's own over 2 Å away. The place given is the added atom's, and the trap may lie several Å from it.", "HSE06": 3.25, "HISS": 3.92, "TASK": 2.33, "r²SCAN": 2.32}, {"member": "in charge +2, 2.1 Å into the amorphous InGaZnO₄ from interface 2, amorphous InGaZnO₄ over amorphous Al₂O₃; in charge 0, 1.4 Å into the amorphous InGaZnO₄ from interface 2, amorphous InGaZnO₄ over amorphous Al₂O₃ (started beside O135)", "note": "In HSE06 these atoms have left their sites in the clean stack, by up to 1.9 Å: in charge +2, O93; in charge +1 and 0, O121; in charge −1, O135; in charge −2, In28. The energies and levels of such a charge include that rearrangement. In HSE06's charge −2 the atoms that have moved or rebonded reach nearly or right across the cell, so that form may need its own periodic images. ", "HSE06": 3.22, "HISS": 3.95, "TASK": 2.55, "r²SCAN": 2.27}], "agreement": {"margin": 0.05, "HISS against HSE06": {"on_each_member's_sign": {"agree": 3, "disagree": 0}, "on_each_pair's_order": {"agree": 2, "disagree": 0, "too_close_to_tell": 1}, "mean_difference": 0.667, "mean_absolute_difference_as_percent_of_the_mean_size": 19.7, "mean_absolute_difference_in_changes_between_members_as_percent_of_their_mean_size": 27.1}, "TASK against HSE06": {"on_each_member's_sign": {"agree": 3, "disagree": 0}, "on_each_pair's_order": {"agree": 2, "disagree": 0, "too_close_to_tell": 1}, "mean_difference": -0.74, "mean_absolute_difference_as_percent_of_the_mean_size": 21.8, "mean_absolute_difference_in_changes_between_members_as_percent_of_their_mean_size": 60.4}, "r²SCAN against HSE06": {"on_each_member's_sign": {"agree": 3, "disagree": 0}, "on_each_pair's_order": {"agree": 2, "disagree": 0, "too_close_to_tell": 1}, "mean_difference": -0.927, "mean_absolute_difference_as_percent_of_the_mean_size": 27.3, "mean_absolute_difference_in_changes_between_members_as_percent_of_their_mean_size": 10.4}}}, {"quantity": "the formation energy of charge 0, in eV, with atoms exchanged with their elements", "methods_and_checks": ["Plane-wave PAW DFT, with waves that fade out about a cutoff of 510 eV and end at 561, the one k-point (¼, ¼, ¼) and 0.01 eV of Gaussian smearing. The meta-GGA r²SCAN and the screened hybrid HSE06 each relaxed all the atoms, at a fixed lattice. Each cell is a periodic stack of 200 to 350 atoms or so, and a charge's images are corrected for in a model of layered dielectrics. Each charge has the lowest form that a search found near that site with the charge kept at the defect. Where a level lies outside the stack's gap, one of its charges is only metastable, and may lie several eV over a form that gives its carrier to the bands. A layer's band edges are calculated apart, in the same functional on a k-mesh, and lined up by the potential at its inner atoms. They are the bulk material's, and lack a thin layer's confinement, though a monolayer's are those of the lone sheet. A crystal's have r²SCAN's shift from spin–orbit coupling, which nothing else has, and a glass's lie in the tails of its bands. Against 10 measured levels of dangling bonds at Si and SiC under SiO₂, HSE06 was 0.58 eV off on average (28% of the gap). That failed our check, as it did no better between like cases than predicting no change. On Si its +1/0 levels were on average 0.31 eV too low (28%), and its 0/−1 levels 0.13 eV too high (12%). On SiC those of a C adatom over a second-layer C, which may not be the measured centre, were 2.01 eV too high (62%). Against 46 measured levels of main-group defects in bulk crystals, placed in the middle of such stacks' channels, HSE06 gave a value for 43, and was 0.13 eV off on average (7% of the gap). That missed our marks, but beat predicting no change between like cases. Against 24 measured levels of transition metals placed likewise, HSE06 was 0.18 eV off on average (13% of the gap). That passed our check. Against 9 measured levels in insulators, which are less surely assigned, HSE06 gave a value for 7, and was 0.54 eV off on average (8% of the insulator's calculated gap), mostly too low. That missed our marks, but beat predicting no change between like cases. Against 36 measured valence offsets at insulators, HSE06 was 0.73 eV off on average (36% of their size), mostly too low. That missed our marks, but beat predicting no change between like cases. HSE06's isotropic hyperfine couplings were a median of 22% from 9 measured ones. That missed our marks, but beat predicting no change between like cases."], "members": [{"member": "5.4 Å into the amorphous Al₂O₃ from interface 1, amorphous InGaZnO₄ under amorphous Al₂O₃ (started beside O234)", "note": "Its own record counts from the other face of amorphous InGaZnO₄, whose edge differs by +0.14 eV in HSE06. In HSE06 these atoms have left their sites in the clean stack, by up to 1.8 Å: in charge +2, Al145 and O219; in charge 0, O219. The energies and levels of such a charge include that rearrangement. A cell of twice the area moves HSE06's energy of charge +1 by +0.20 eV and 0 by +0.24 eV, so the values aren't converged to better than that. In HSE06's charge +2 the atoms that have moved or rebonded reach nearly or right across the cell, so that form may need its own periodic images. ", "HSE06": 4.81, "HISS": 4.85, "r²SCAN": 4.9}, {"member": "1.4 Å into the amorphous InGaZnO₄ from interface 2, amorphous InGaZnO₄ over amorphous Al₂O₃ (started beside O135)", "note": "In HSE06 these atoms have left their sites in the clean stack, by up to 1.9 Å: in charge +2, O93; in charge +1 and 0, O121; in charge −1, O135; in charge −2, In28. The energies and levels of such a charge include that rearrangement. In HSE06's charge −2 the atoms that have moved or rebonded reach nearly or right across the cell, so that form may need its own periodic images. ", "HSE06": 3.08, "HISS": 3.14, "r²SCAN": 3.26}, {"member": "1.7 Å into the amorphous InGaZnO₄ from interface 2, amorphous InGaZnO₄ over amorphous Al₂O₃ (started beside O214)", "note": "In HSE06 these atoms have left their sites in the clean stack, by up to 3.0 Å: in charge +2, O128. The energies and levels of such a charge include that rearrangement. In HSE06's charge +2 the added atom has pushed one of the stack's own over 2 Å away. The place given is the added atom's, and the trap may lie several Å from it.", "HSE06": 3.06, "HISS": 3.01, "r²SCAN": 3.21}], "agreement": {"margin": 0.05, "all methods": {"on_each_member's_sign": {"agree": 3, "disagree": 0}, "on_each_pair's_order": {"agree": 2, "disagree": 0, "too_close_to_tell": 1}}, "HISS against HSE06": {"on_each_member's_sign": {"agree": 3, "disagree": 0}, "on_each_pair's_order": {"agree": 2, "disagree": 0, "too_close_to_tell": 1}, "mean_difference": 0.0167, "mean_absolute_difference_as_percent_of_the_mean_size": 1.4, "mean_absolute_difference_in_changes_between_members_as_percent_of_their_mean_size": 6.3}, "r²SCAN against HSE06": {"on_each_member's_sign": {"agree": 3, "disagree": 0}, "on_each_pair's_order": {"agree": 2, "disagree": 0, "too_close_to_tell": 1}, "mean_difference": 0.14, "mean_absolute_difference_as_percent_of_the_mean_size": 3.8, "mean_absolute_difference_in_changes_between_members_as_percent_of_their_mean_size": 5.1}}}, {"quantity": "the level +4/+2, in eV over the valence edge of amorphous InGaZnO₄", "methods_and_checks": ["Plane-wave PAW DFT, with waves that fade out about a cutoff of 510 eV and end at 561, the one k-point (¼, ¼, ¼) and 0.01 eV of Gaussian smearing. The meta-GGA r²SCAN and the screened hybrid HSE06 each relaxed all the atoms, at a fixed lattice. Each cell is a periodic stack of 200 to 350 atoms or so, and a charge's images are corrected for in a model of layered dielectrics. Each charge has the lowest form that a search found near that site with the charge kept at the defect. Where a level lies outside the stack's gap, one of its charges is only metastable, and may lie several eV over a form that gives its carrier to the bands. A layer's band edges are calculated apart, in the same functional on a k-mesh, and lined up by the potential at its inner atoms. They are the bulk material's, and lack a thin layer's confinement, though a monolayer's are those of the lone sheet. A crystal's have r²SCAN's shift from spin–orbit coupling, which nothing else has, and a glass's lie in the tails of its bands. Against 10 measured levels of dangling bonds at Si and SiC under SiO₂, HSE06 was 0.58 eV off on average (28% of the gap). That failed our check, as it did no better between like cases than predicting no change. On Si its +1/0 levels were on average 0.31 eV too low (28%), and its 0/−1 levels 0.13 eV too high (12%). On SiC those of a C adatom over a second-layer C, which may not be the measured centre, were 2.01 eV too high (62%). Against 46 measured levels of main-group defects in bulk crystals, placed in the middle of such stacks' channels, HSE06 gave a value for 43, and was 0.13 eV off on average (7% of the gap). That missed our marks, but beat predicting no change between like cases. Against 24 measured levels of transition metals placed likewise, HSE06 was 0.18 eV off on average (13% of the gap). That passed our check. Against 9 measured levels in insulators, which are less surely assigned, HSE06 gave a value for 7, and was 0.54 eV off on average (8% of the insulator's calculated gap), mostly too low. That missed our marks, but beat predicting no change between like cases. Against 36 measured valence offsets at insulators, HSE06 was 0.73 eV off on average (36% of their size), mostly too low. That missed our marks, but beat predicting no change between like cases. HSE06's isotropic hyperfine couplings were a median of 22% from 9 measured ones. That missed our marks, but beat predicting no change between like cases."], "members": [{"member": "in charge +4, 2.1 Å into the amorphous Al₂O₃ from interface 2, amorphous InGaZnO₄ over amorphous Al₂O₃; in charge +2, 2.3 Å into the amorphous Al₂O₃ from interface 2, amorphous InGaZnO₄ over amorphous Al₂O₃ (started beside O73)", "note": "In HSE06 these atoms have left their sites in the clean stack, by up to 1.8 Å: in charge +4, Zn46 and O222. The energies and levels of such a charge include that rearrangement. In charge +2 the atoms ended in different forms in HSE06 and r²SCAN, so part of their difference is one of structure. In HSE06's charge +4 the stack has rebonded well beyond the defect, and an atom over 5 Å away has moved by over 1 Å. Its energy and levels include that rearrangement. In HSE06's charge +4 the atoms that have moved or rebonded reach nearly or right across the cell, so that form may need its own periodic images. ", "HSE06": 2.77, "HISS": 3.41, "TASK": 1.77, "r²SCAN": 1.76}, {"member": "in charge +4, 4.9 Å into the amorphous InGaZnO₄ from interface 2, amorphous InGaZnO₄ over amorphous Al₂O₃; in charge +2, 3.8 Å into the amorphous InGaZnO₄ from interface 2, amorphous InGaZnO₄ over amorphous Al₂O₃ (started beside O76)", "note": "In HSE06's charge +4 the stack has rebonded well beyond the defect, and an atom over 5 Å away has moved by over 1 Å. Its energy and levels include that rearrangement. In HSE06's charge +4, +3 and +2 the atoms that have moved or rebonded reach nearly or right across the cell, so that form may need its own periodic images. In HSE06 the far atoms' potential fits the model of charge +4 and +3 poorly, so its correction is less sure.", "HSE06": 2.42, "HISS": 2.99, "TASK": 1.36, "r²SCAN": 1.38}], "agreement": {"margin": 0.05, "HISS against HSE06": {"on_each_member's_sign": {"agree": 2, "disagree": 0}, "on_each_pair's_order": {"agree": 1, "disagree": 0}, "mean_difference": 0.605, "mean_absolute_difference_as_percent_of_the_mean_size": 23.3, "mean_absolute_difference_in_changes_between_members_as_percent_of_their_mean_size": 20.0}, "TASK against HSE06": {"on_each_member's_sign": {"agree": 2, "disagree": 0}, "on_each_pair's_order": {"agree": 1, "disagree": 0}, "mean_difference": -1.03, "mean_absolute_difference_as_percent_of_the_mean_size": 39.7, "mean_absolute_difference_in_changes_between_members_as_percent_of_their_mean_size": 17.1}, "r²SCAN against HSE06": {"on_each_member's_sign": {"agree": 2, "disagree": 0}, "on_each_pair's_order": {"agree": 1, "disagree": 0}, "mean_difference": -1.02, "mean_absolute_difference_as_percent_of_the_mean_size": 39.5, "mean_absolute_difference_in_changes_between_members_as_percent_of_their_mean_size": 8.6}}}, {"quantity": "the level +3/+2, in eV over the valence edge of amorphous InGaZnO₄", "methods_and_checks": ["Plane-wave PAW DFT, with waves that fade out about a cutoff of 510 eV and end at 561, the one k-point (¼, ¼, ¼) and 0.01 eV of Gaussian smearing. The meta-GGA r²SCAN and the screened hybrid HSE06 each relaxed all the atoms, at a fixed lattice. Each cell is a periodic stack of 200 to 350 atoms or so, and a charge's images are corrected for in a model of layered dielectrics. Each charge has the lowest form that a search found near that site with the charge kept at the defect. Where a level lies outside the stack's gap, one of its charges is only metastable, and may lie several eV over a form that gives its carrier to the bands. A layer's band edges are calculated apart, in the same functional on a k-mesh, and lined up by the potential at its inner atoms. They are the bulk material's, and lack a thin layer's confinement, though a monolayer's are those of the lone sheet. A crystal's have r²SCAN's shift from spin–orbit coupling, which nothing else has, and a glass's lie in the tails of its bands. Against 10 measured levels of dangling bonds at Si and SiC under SiO₂, HSE06 was 0.58 eV off on average (28% of the gap). That failed our check, as it did no better between like cases than predicting no change. On Si its +1/0 levels were on average 0.31 eV too low (28%), and its 0/−1 levels 0.13 eV too high (12%). On SiC those of a C adatom over a second-layer C, which may not be the measured centre, were 2.01 eV too high (62%). Against 46 measured levels of main-group defects in bulk crystals, placed in the middle of such stacks' channels, HSE06 gave a value for 43, and was 0.13 eV off on average (7% of the gap). That missed our marks, but beat predicting no change between like cases. Against 24 measured levels of transition metals placed likewise, HSE06 was 0.18 eV off on average (13% of the gap). That passed our check. Against 9 measured levels in insulators, which are less surely assigned, HSE06 gave a value for 7, and was 0.54 eV off on average (8% of the insulator's calculated gap), mostly too low. That missed our marks, but beat predicting no change between like cases. Against 36 measured valence offsets at insulators, HSE06 was 0.73 eV off on average (36% of their size), mostly too low. That missed our marks, but beat predicting no change between like cases. HSE06's isotropic hyperfine couplings were a median of 22% from 9 measured ones. That missed our marks, but beat predicting no change between like cases."], "members": [{"member": "in charge +3, 2.0 Å into the amorphous Al₂O₃ from interface 2, amorphous InGaZnO₄ over amorphous Al₂O₃; in charge +2, 2.3 Å into the amorphous Al₂O₃ from interface 2, amorphous InGaZnO₄ over amorphous Al₂O₃ (started beside O73)", "note": "In HSE06 these two charges are never the lowest together. In HSE06 these atoms have left their sites in the clean stack, by up to 1.8 Å: in charge +4, Zn46 and O222. The energies and levels of such a charge include that rearrangement. In charge +2 the atoms ended in different forms in HSE06 and r²SCAN, so part of their difference is one of structure. In HSE06's charge +4 the stack has rebonded well beyond the defect, and an atom over 5 Å away has moved by over 1 Å. Its energy and levels include that rearrangement. In HSE06's charge +4 the atoms that have moved or rebonded reach nearly or right across the cell, so that form may need its own periodic images. ", "HSE06": 1.86, "HISS": 2.51, "TASK": 0.78, "r²SCAN": 0.86}, {"member": "in charge +3, 4.5 Å into the amorphous InGaZnO₄ from interface 2, amorphous InGaZnO₄ over amorphous Al₂O₃; in charge +2, 3.8 Å into the amorphous InGaZnO₄ from interface 2, amorphous InGaZnO₄ over amorphous Al₂O₃ (started beside O76)", "note": "In HSE06 these two charges are never the lowest together. In HSE06's charge +4 the stack has rebonded well beyond the defect, and an atom over 5 Å away has moved by over 1 Å. Its energy and levels include that rearrangement. In HSE06's charge +4, +3 and +2 the atoms that have moved or rebonded reach nearly or right across the cell, so that form may need its own periodic images. In HSE06 the far atoms' potential fits the model of charge +4 and +3 poorly, so its correction is less sure.", "HSE06": 0.66, "HISS": 1.17, "TASK": -0.3, "r²SCAN": -0.2}], "agreement": {"margin": 0.05, "HISS against HSE06": {"on_each_member's_sign": {"agree": 2, "disagree": 0}, "on_each_pair's_order": {"agree": 1, "disagree": 0}, "mean_difference": 0.58, "mean_absolute_difference_as_percent_of_the_mean_size": 46.0, "mean_absolute_difference_in_changes_between_members_as_percent_of_their_mean_size": 11.7}, "TASK against HSE06": {"on_each_member's_sign": {"agree": 1, "disagree": 1}, "on_each_pair's_order": {"agree": 1, "disagree": 0}, "mean_difference": -1.02, "mean_absolute_difference_as_percent_of_the_mean_size": 81.0, "mean_absolute_difference_in_changes_between_members_as_percent_of_their_mean_size": 10.0}, "r²SCAN against HSE06": {"on_each_member's_sign": {"agree": 1, "disagree": 1}, "on_each_pair's_order": {"agree": 1, "disagree": 0}, "mean_difference": -0.93, "mean_absolute_difference_as_percent_of_the_mean_size": 73.8, "mean_absolute_difference_in_changes_between_members_as_percent_of_their_mean_size": 11.7}}}, {"quantity": "the formation energy of charge +4, in eV, with atoms exchanged with their elements and the Fermi level at the valence edge of amorphous InGaZnO₄", "methods_and_checks": ["Plane-wave PAW DFT, with waves that fade out about a cutoff of 510 eV and end at 561, the one k-point (¼, ¼, ¼) and 0.01 eV of Gaussian smearing. The meta-GGA r²SCAN and the screened hybrid HSE06 each relaxed all the atoms, at a fixed lattice. Each cell is a periodic stack of 200 to 350 atoms or so, and a charge's images are corrected for in a model of layered dielectrics. Each charge has the lowest form that a search found near that site with the charge kept at the defect. Where a level lies outside the stack's gap, one of its charges is only metastable, and may lie several eV over a form that gives its carrier to the bands. A layer's band edges are calculated apart, in the same functional on a k-mesh, and lined up by the potential at its inner atoms. They are the bulk material's, and lack a thin layer's confinement, though a monolayer's are those of the lone sheet. A crystal's have r²SCAN's shift from spin–orbit coupling, which nothing else has, and a glass's lie in the tails of its bands. Against 10 measured levels of dangling bonds at Si and SiC under SiO₂, HSE06 was 0.58 eV off on average (28% of the gap). That failed our check, as it did no better between like cases than predicting no change. On Si its +1/0 levels were on average 0.31 eV too low (28%), and its 0/−1 levels 0.13 eV too high (12%). On SiC those of a C adatom over a second-layer C, which may not be the measured centre, were 2.01 eV too high (62%). Against 46 measured levels of main-group defects in bulk crystals, placed in the middle of such stacks' channels, HSE06 gave a value for 43, and was 0.13 eV off on average (7% of the gap). That missed our marks, but beat predicting no change between like cases. Against 24 measured levels of transition metals placed likewise, HSE06 was 0.18 eV off on average (13% of the gap). That passed our check. Against 9 measured levels in insulators, which are less surely assigned, HSE06 gave a value for 7, and was 0.54 eV off on average (8% of the insulator's calculated gap), mostly too low. That missed our marks, but beat predicting no change between like cases. Against 36 measured valence offsets at insulators, HSE06 was 0.73 eV off on average (36% of their size), mostly too low. That missed our marks, but beat predicting no change between like cases. HSE06's isotropic hyperfine couplings were a median of 22% from 9 measured ones. That missed our marks, but beat predicting no change between like cases."], "members": [{"member": "2.1 Å into the amorphous Al₂O₃ from interface 2, amorphous InGaZnO₄ over amorphous Al₂O₃ (started beside O73)", "note": "In HSE06 these atoms have left their sites in the clean stack, by up to 1.8 Å: in charge +4, Zn46 and O222. The energies and levels of such a charge include that rearrangement. In charge +2 the atoms ended in different forms in HSE06 and r²SCAN, so part of their difference is one of structure. In HSE06's charge +4 the stack has rebonded well beyond the defect, and an atom over 5 Å away has moved by over 1 Å. Its energy and levels include that rearrangement. In HSE06's charge +4 the atoms that have moved or rebonded reach nearly or right across the cell, so that form may need its own periodic images. ", "HSE06": -7.82, "HISS": -10.13, "r²SCAN": -4.01}, {"member": "4.9 Å into the amorphous InGaZnO₄ from interface 2, amorphous InGaZnO₄ over amorphous Al₂O₃ (started beside O76)", "note": "In HSE06's charge +4 the stack has rebonded well beyond the defect, and an atom over 5 Å away has moved by over 1 Å. Its energy and levels include that rearrangement. In HSE06's charge +4, +3 and +2 the atoms that have moved or rebonded reach nearly or right across the cell, so that form may need its own periodic images. In HSE06 the far atoms' potential fits the model of charge +4 and +3 poorly, so its correction is less sure.", "HSE06": -7.45, "HISS": -9.6, "r²SCAN": -3.56}, {"member": "6.5 Å into the amorphous InGaZnO₄ from interface 2, amorphous InGaZnO₄ over amorphous Al₂O₃ (started beside O95)", "note": "In HSE06 these atoms have left their sites in the clean stack, by up to 2.6 Å: in charge +4, O224 and O258. The energies and levels of such a charge include that rearrangement. In HSE06's charge +4 the stack has rebonded well beyond the defect, and an atom over 5 Å away has moved by over 1 Å. Its energy and levels include that rearrangement. In HSE06's charge +4 the added atom has pushed one of the stack's own over 2 Å away. The place given is the added atom's, and the trap may lie several Å from it. In HSE06's charge +4 the atoms that have moved or rebonded reach nearly or right across the cell, so that form may need its own periodic images. A cell of twice the area gave no check of it. In HSE06 the far atoms' potential fits the model of charge +4 poorly, so its correction is less sure.", "HSE06": -9.75, "HISS": -12.18, "r²SCAN": -5.95}], "agreement": {"margin": 0.05, "all methods": {"on_each_member's_sign": {"agree": 3, "disagree": 0}, "on_each_pair's_order": {"agree": 3, "disagree": 0}}, "HISS against HSE06": {"on_each_member's_sign": {"agree": 3, "disagree": 0}, "on_each_pair's_order": {"agree": 3, "disagree": 0}, "mean_absolute_difference_as_percent_of_the_mean_size": 27.5, "mean_absolute_difference_in_changes_between_members_as_percent_of_their_mean_size": 12.2}, "r²SCAN against HSE06": {"on_each_member's_sign": {"agree": 3, "disagree": 0}, "on_each_pair's_order": {"agree": 3, "disagree": 0}, "mean_difference": 3.83, "mean_absolute_difference_as_percent_of_the_mean_size": 46.0, "mean_absolute_difference_in_changes_between_members_as_percent_of_their_mean_size": 3.9}}}, {"quantity": "the level +4/+3, in eV over the valence edge of amorphous InGaZnO₄", "methods_and_checks": ["Plane-wave PAW DFT, with waves that fade out about a cutoff of 510 eV and end at 561, the one k-point (¼, ¼, ¼) and 0.01 eV of Gaussian smearing. The meta-GGA r²SCAN and the screened hybrid HSE06 each relaxed all the atoms, at a fixed lattice. Each cell is a periodic stack of 200 to 350 atoms or so, and a charge's images are corrected for in a model of layered dielectrics. Each charge has the lowest form that a search found near that site with the charge kept at the defect. Where a level lies outside the stack's gap, one of its charges is only metastable, and may lie several eV over a form that gives its carrier to the bands. A layer's band edges are calculated apart, in the same functional on a k-mesh, and lined up by the potential at its inner atoms. They are the bulk material's, and lack a thin layer's confinement, though a monolayer's are those of the lone sheet. A crystal's have r²SCAN's shift from spin–orbit coupling, which nothing else has, and a glass's lie in the tails of its bands. Against 10 measured levels of dangling bonds at Si and SiC under SiO₂, HSE06 was 0.58 eV off on average (28% of the gap). That failed our check, as it did no better between like cases than predicting no change. On Si its +1/0 levels were on average 0.31 eV too low (28%), and its 0/−1 levels 0.13 eV too high (12%). On SiC those of a C adatom over a second-layer C, which may not be the measured centre, were 2.01 eV too high (62%). Against 46 measured levels of main-group defects in bulk crystals, placed in the middle of such stacks' channels, HSE06 gave a value for 43, and was 0.13 eV off on average (7% of the gap). That missed our marks, but beat predicting no change between like cases. Against 24 measured levels of transition metals placed likewise, HSE06 was 0.18 eV off on average (13% of the gap). That passed our check. Against 9 measured levels in insulators, which are less surely assigned, HSE06 gave a value for 7, and was 0.54 eV off on average (8% of the insulator's calculated gap), mostly too low. That missed our marks, but beat predicting no change between like cases. Against 36 measured valence offsets at insulators, HSE06 was 0.73 eV off on average (36% of their size), mostly too low. That missed our marks, but beat predicting no change between like cases. HSE06's isotropic hyperfine couplings were a median of 22% from 9 measured ones. That missed our marks, but beat predicting no change between like cases."], "members": [{"member": "in charge +4, 2.1 Å into the amorphous Al₂O₃ from interface 2, amorphous InGaZnO₄ over amorphous Al₂O₃; in charge +3, 2.0 Å into the amorphous Al₂O₃ from interface 2, amorphous InGaZnO₄ over amorphous Al₂O₃ (started beside O73)", "note": "In HSE06 these two charges are never the lowest together. In HSE06 these atoms have left their sites in the clean stack, by up to 1.8 Å: in charge +4, Zn46 and O222. The energies and levels of such a charge include that rearrangement. In charge +2 the atoms ended in different forms in HSE06 and r²SCAN, so part of their difference is one of structure. In HSE06's charge +4 the stack has rebonded well beyond the defect, and an atom over 5 Å away has moved by over 1 Å. Its energy and levels include that rearrangement. In HSE06's charge +4 the atoms that have moved or rebonded reach nearly or right across the cell, so that form may need its own periodic images. ", "HSE06": 3.68, "HISS": 4.31, "TASK": 2.75, "r²SCAN": 2.65}, {"member": "in charge +4, 4.9 Å into the amorphous InGaZnO₄ from interface 2, amorphous InGaZnO₄ over amorphous Al₂O₃; in charge +3, 4.5 Å into the amorphous InGaZnO₄ from interface 2, amorphous InGaZnO₄ over amorphous Al₂O₃ (started beside O76)", "note": "In HSE06 these two charges are never the lowest together. In HSE06's charge +4 the stack has rebonded well beyond the defect, and an atom over 5 Å away has moved by over 1 Å. Its energy and levels include that rearrangement. In HSE06's charge +4, +3 and +2 the atoms that have moved or rebonded reach nearly or right across the cell, so that form may need its own periodic images. In HSE06 the far atoms' potential fits the model of charge +4 and +3 poorly, so its correction is less sure.", "HSE06": 4.19, "HISS": 4.82, "TASK": 3.03, "r²SCAN": 2.97}], "agreement": {"margin": 0.05, "HISS against HSE06": {"on_each_member's_sign": {"agree": 2, "disagree": 0}, "on_each_pair's_order": {"agree": 1, "disagree": 0}, "mean_difference": 0.63, "mean_absolute_difference_as_percent_of_the_mean_size": 16.0, "mean_absolute_difference_in_changes_between_members_as_percent_of_their_mean_size": 0.0}, "TASK against HSE06": {"on_each_member's_sign": {"agree": 2, "disagree": 0}, "on_each_pair's_order": {"agree": 1, "disagree": 0}, "mean_difference": -1.05, "mean_absolute_difference_as_percent_of_the_mean_size": 26.6, "mean_absolute_difference_in_changes_between_members_as_percent_of_their_mean_size": 45.1}, "r²SCAN against HSE06": {"on_each_member's_sign": {"agree": 2, "disagree": 0}, "on_each_pair's_order": {"agree": 1, "disagree": 0}, "mean_difference": -1.13, "mean_absolute_difference_as_percent_of_the_mean_size": 28.6, "mean_absolute_difference_in_changes_between_members_as_percent_of_their_mean_size": 37.3}}}, {"quantity": "the formation energy of charge +3, in eV, with atoms exchanged with their elements and the Fermi level at the valence edge of amorphous InGaZnO₄", "methods_and_checks": ["Plane-wave PAW DFT, with waves that fade out about a cutoff of 510 eV and end at 561, the one k-point (¼, ¼, ¼) and 0.01 eV of Gaussian smearing. The meta-GGA r²SCAN and the screened hybrid HSE06 each relaxed all the atoms, at a fixed lattice. Each cell is a periodic stack of 200 to 350 atoms or so, and a charge's images are corrected for in a model of layered dielectrics. Each charge has the lowest form that a search found near that site with the charge kept at the defect. Where a level lies outside the stack's gap, one of its charges is only metastable, and may lie several eV over a form that gives its carrier to the bands. A layer's band edges are calculated apart, in the same functional on a k-mesh, and lined up by the potential at its inner atoms. They are the bulk material's, and lack a thin layer's confinement, though a monolayer's are those of the lone sheet. A crystal's have r²SCAN's shift from spin–orbit coupling, which nothing else has, and a glass's lie in the tails of its bands. Against 10 measured levels of dangling bonds at Si and SiC under SiO₂, HSE06 was 0.58 eV off on average (28% of the gap). That failed our check, as it did no better between like cases than predicting no change. On Si its +1/0 levels were on average 0.31 eV too low (28%), and its 0/−1 levels 0.13 eV too high (12%). On SiC those of a C adatom over a second-layer C, which may not be the measured centre, were 2.01 eV too high (62%). Against 46 measured levels of main-group defects in bulk crystals, placed in the middle of such stacks' channels, HSE06 gave a value for 43, and was 0.13 eV off on average (7% of the gap). That missed our marks, but beat predicting no change between like cases. Against 24 measured levels of transition metals placed likewise, HSE06 was 0.18 eV off on average (13% of the gap). That passed our check. Against 9 measured levels in insulators, which are less surely assigned, HSE06 gave a value for 7, and was 0.54 eV off on average (8% of the insulator's calculated gap), mostly too low. That missed our marks, but beat predicting no change between like cases. Against 36 measured valence offsets at insulators, HSE06 was 0.73 eV off on average (36% of their size), mostly too low. That missed our marks, but beat predicting no change between like cases. HSE06's isotropic hyperfine couplings were a median of 22% from 9 measured ones. That missed our marks, but beat predicting no change between like cases."], "members": [{"member": "2.0 Å into the amorphous Al₂O₃ from interface 2, amorphous InGaZnO₄ over amorphous Al₂O₃ (started beside O73)", "note": "In HSE06 these atoms have left their sites in the clean stack, by up to 1.8 Å: in charge +4, Zn46 and O222. The energies and levels of such a charge include that rearrangement. In charge +2 the atoms ended in different forms in HSE06 and r²SCAN, so part of their difference is one of structure. In HSE06's charge +4 the stack has rebonded well beyond the defect, and an atom over 5 Å away has moved by over 1 Å. Its energy and levels include that rearrangement. In HSE06's charge +4 the atoms that have moved or rebonded reach nearly or right across the cell, so that form may need its own periodic images. ", "HSE06": -4.15, "HISS": -5.82, "r²SCAN": -1.35}, {"member": "4.5 Å into the amorphous InGaZnO₄ from interface 2, amorphous InGaZnO₄ over amorphous Al₂O₃ (started beside O76)", "note": "In HSE06's charge +4 the stack has rebonded well beyond the defect, and an atom over 5 Å away has moved by over 1 Å. Its energy and levels include that rearrangement. In HSE06's charge +4, +3 and +2 the atoms that have moved or rebonded reach nearly or right across the cell, so that form may need its own periodic images. In HSE06 the far atoms' potential fits the model of charge +4 and +3 poorly, so its correction is less sure.", "HSE06": -3.27, "HISS": -4.79, "r²SCAN": -0.59}], "agreement": {"margin": 0.05, "all methods": {"on_each_member's_sign": {"agree": 2, "disagree": 0}, "on_each_pair's_order": {"agree": 1, "disagree": 0}}, "HISS against HSE06": {"on_each_member's_sign": {"agree": 2, "disagree": 0}, "on_each_pair's_order": {"agree": 1, "disagree": 0}, "mean_difference": -1.59, "mean_absolute_difference_as_percent_of_the_mean_size": 43.0, "mean_absolute_difference_in_changes_between_members_as_percent_of_their_mean_size": 17.0}, "r²SCAN against HSE06": {"on_each_member's_sign": {"agree": 2, "disagree": 0}, "on_each_pair's_order": {"agree": 1, "disagree": 0}, "mean_difference": 2.74, "mean_absolute_difference_as_percent_of_the_mean_size": 73.9, "mean_absolute_difference_in_changes_between_members_as_percent_of_their_mean_size": 13.6}}}]}